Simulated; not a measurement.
{"formula": "V4Ru5Ga", "space_group": "P4/mmm", "property": "Bader charges", "method": {"name": "r²SCAN, with Bader's analysis of the density", "program": "our DFT code", "known_error": "In our tests on over 100 crystals, our DFT code's and VASP's mean charges of an element differed by 0.01 e in the median, and by about 0.3 e at most, in perchlorates, where our DFT code's match a calculation with all the electrons."}, "notes": ["Sites are numbered by element in the order of the structure's list, and are given only where an element's atoms differ by 0.05 e or more.", "A Bader charge is not an oxidation state: in a salt it's usually smaller, and in an alloy it also counts how the atoms share the space.", "Our own script averages the atoms' charges, and gives any maximum of the density on a bond between two like atoms of a non-metal or metalloid to those atoms.", "Electrons between the atoms, as in an electride, count as an atom's unless the density has a maximum there.", "The remaining notes are on the crystal's structure and ground state.", "r²SCAN can give a metal moments that are too large, or that the real one lacks, and can choose the wrong order."], "caution": "The crystal's structure or ground state is in some doubt; see the notes after the results.", "structure": {"cell": {"a": 2.993, "c": 14.966}, "sites": [["V", "2g", 0, 0, 0.1007], ["V", "2g", 0, 0, 0.3028], ["Ru", "1c", 0.5, 0.5, 0], ["Ru", "2h", 0.5, 0.5, 0.1972], ["Ru", "2h", 0.5, 0.5, 0.3969], ["Ga", "1b", 0, 0, 0.5]], "relaxed_in": "r²SCAN", "starting_structure": "a calculated one from the Alexandria database"}, "values": {"mean_charges_e": {"V": 1.14, "Ru": -1.0, "Ga": 0.43}, "charges_of_unlike_sites_e": {"Ru1": -1.09, "Ru2": -1.09, "Ru3": -0.87}, "mean_basin_volumes_Å3": {"V": 9.2, "Ru": 17.2, "Ga": 11.3}}, "ground_state": {"method": "r²SCAN", "program": "our DFT code", "energy_above_hull_meV_per_atom": 35, "magnetic_order": "ferromagnetic", "kind_of_order_is_decided_in_this_method": false}, "notes_on_the_results": {"notes": ["The remaining notes are on the crystal's structure and ground state.", "The magnetic order is undecided, since the lowest states are too close to rank with confidence."]}, "run_times": {"this_property": ["Our DFT code, r²SCAN single point with Bader charges (10 atoms, 676 k-points, spin-polarised): 97 s on 4 vCPUs (AMD EPYC)."]}}